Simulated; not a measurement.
{"formula": "Y2In3PuTe6", "space_group": "C2/m", "property": "Bader charges", "method": {"name": "r²SCAN+rVV10, with Bader's analysis of the density", "program": "our DFT code", "known_error": "In our tests on over 100 crystals, our DFT code's and VASP's mean charges of an element differed by 0.01 e in the median, and by about 0.3 e at most, in perchlorates, where our DFT code's match a calculation with all the electrons."}, "notes": ["A Bader charge is not an oxidation state: in a salt it's usually smaller, and in an alloy it also counts how the atoms share the space.", "Our own script averages the atoms' charges, and gives any maximum of the density on a bond between two like atoms of a non-metal or metalloid to those atoms.", "The values leave out spin–orbit coupling.", "The remaining notes are on the crystal's structure and ground state.", "A partly filled 5f shell has several states in r²SCAN, and a calculation can end in one that is up to 0.1 eV per atom above the lowest, with another gap and another ranking of the magnetic orders.", "r²SCAN+rVV10 can choose the wrong magnetic order, or give one to a crystal that really has none."], "caution": "The crystal's structure or ground state is in some doubt; see the notes after the results.", "values": {"mean_charges_e": {"Y": 1.83, "In": 0.56, "Pu": 1.54, "Te": -1.15}, "mean_basin_volumes_Å3": {"Y": 16.8, "In": 29.5, "Pu": 23.5, "Te": 43.0}}, "structure": {"cell": {"a": 7.661, "b": 13.212, "c": 8.368, "beta": 107.65}, "sites": [["Y", "4g", 0, 0.1669, 0], ["In", "2c", 0, 0, 0.5], ["In", "4h", 0, 0.3339, 0.5], ["Pu", "2b", 0, 0.5, 0], ["Te", "4i", 0.2347, 0, 0.2222], ["Te", "8j", 0.2443, 0.3307, 0.2238]], "relaxed_in": "r²SCAN+rVV10", "starting_structure": "a calculated one from the Alexandria database"}, "ground_state": {"method": "r²SCAN+rVV10", "program": "our DFT code", "energy_above_hull_meV_per_atom": 32, "magnetic_order": "antiferromagnetic"}, "notes_on_the_results": {"notes": ["The remaining notes are on the crystal's structure and ground state.", "The ground state's moments on plutonium are the spins alone, without the orbital moments that spin–orbit coupling brings. The real moments on plutonium, and their order, may be quite different, or they may vanish.", "The ground state's band edges weren't searched for again with spin–orbit coupling, so its gap with that may be too wide.", "In r²SCAN+rVV10, a gap as narrow as this crystal's is often half the real one, or less."]}, "run_times": {"this_property": ["Our DFT code, r²SCAN+rVV10 single point with Bader charges (24 atoms, 144 k-points, spin-polarised): 7.8 min on 16 vCPUs (Intel Xeon)."]}}